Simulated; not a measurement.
{"property": "how strain changes a hop's barrier", "host": "β-Ga2O3", "formula": "Ga2O3", "defect": "Hf on a site of Ga paired with a vacancy of Ga", "symbol": "Hf_Ga–v_Ga", "method": "Plane-wave PAW DFT, in a supercell of 170 sites with one k-point away from Γ, Gaussian smearing of 0.01 eV and no symmetry, at 0 K and without vibrations, dispersion or spin–orbit coupling. The starts are the lowest form and the highest saddle of the lowest path for long-range travel that a search with elastic bands had found in r²SCAN, without strain and with an older build. That path keeps the vacancy within 4.5 Å of the guest. r²SCAN relaxed the atoms to 0.005 eV/Å without strain, and to 0.01 at each strain of the series. The saddle, to twice those forces, came from a minimum-mode search that tested its curvature and order once but not its ends, and was mostly followed by relaxations across that mode and our own Newton steps along it. HSE06 and PBEsol each moved the atoms again, without strain. Each method has its own lattice and elastic constants, and its cutoff's middle is 570 eV in r²SCAN, 510 eV in HSE06 and 510 eV in PBEsol. Each relaxed cell was searched for lower electronic states. A strained one starts from the unstrained structure and magnetic order, so another form may come lower under strain. Dipoles come from the stress less the perfect supercell's, averaged over the defect's own symmetry. Charged formation energies have Kumagai and Oba's correction, with r²SCAN's static permittivity and its slope in the strain. Their dipoles take the band edge's own slope, in place of the program's estimated offset. A barrier is a plain difference of energies.", "known_error": "This kind missed its check against measurements. The main methods missed five measured migration volumes, all small, by 93% of their mean size on average. Only one was in a host with a gap, germanium, where r²SCAN has the right sign but over twice the size. No saddle's anisotropy was checked. A migration volume can depend on the supercell's size, mostly in oxides and Ge. In r²SCAN a larger supercell changed 13 of 77 migration volumes by over 10% and 0.5 Å³, with a median of 19% among those. Ten of them were among the 32 in oxides, and two among the five in Ge.", "definitions": "Strain and stress are positive in tension. The conventional cell's a lies along x and its b in the plane of x and y, and tensors are listed as xx, yy, zz, yz, xz and xy. The elastic dipole is minus the formation energy's slope in the strain, with the atoms' chemical potentials fixed. The relaxation volume is that energy's slope in the pressure, where 1 Å³ is 6.24 meV/GPa. It's the crystal's change of volume at a fixed number of sites. An atom's listed neighbours are only its nearest, and may leave out bonds that are over about a tenth longer. So these volumes and the series leave out the new site that a vacancy's atom may take elsewhere, which its formation volume and enthalpy would include. A charged defect's values depend on where its electrons go, and have the Fermi level tied to the valence band's top unless they name the conduction band. Where a strain splits either edge, dipoles and slopes take its mean. The barrier is the saddle's energy over the lowest form's, which needn't lie beside it, and leaves out the defect's formation. The migration dipole is the saddle's less the mean over the lowest form's orientations, and a positive migration volume means that pressure raises the barrier. Under biaxial strain the crystal is a film on the named plane with a free face, and under uniaxial stress a bar along the named direction with free sides, both by linear elasticity.", "notes": ["In the search its energy depended noticeably on the supercell's size.", "This charge needn't be the stable one at a given Fermi level.", "Without strain, one such path runs only along one line, or any equivalent one, and the search found none as low that spreads further."], "host_crystal": {"space_group": "C2/m", "a_b_c_Å": {"r²SCAN": [12.256, 3.04, 5.809], "HSE06": [12.279, 3.042, 5.808], "PBEsol": [12.279, 3.047, 5.81]}, "β_in_r²SCAN_degrees": 103.8, "volume_per_atom_Å3": {"r²SCAN": 10.51, "HSE06": 10.53, "PBEsol": 10.56}, "bulk_modulus_GPa": {"r²SCAN": 181, "HSE06": 181, "PBEsol": 168}, "elastic_constants_in_r²SCAN_GPa": {"C11": 243, "C12": 126, "C13": 138, "C15": -20, "C22": 355, "C23": 84, "C25": 13, "C33": 355, "C35": 9, "C44": 55, "C46": 19, "C55": 74, "C66": 99}, "band_gap_eV": {"r²SCAN": 3.02, "HSE06": 4.19, "PBEsol": 2.23}, "gap_under_pressure_meV_per_GPa": {"r²SCAN": 45.0, "HSE06": 46.3, "PBEsol": 45.6}}, "lowest_form": {"charge": -2, "net_spin_μB": 0, "structure_in_r²SCAN": {"point_group_within_0.1_Å": "2/m", "in_words": "One Hf lies between the sites, with 6 O at 2.04 to 2.08 Å and 4 Ga at 2.91 to 2.92 Å. A site of Ga, which in the perfect crystal has 4 neighbours at a mean 1.84 Å, is empty, with 4 O at 1.89 to 1.99 Å from its middle. A second has the same distances.", "nearest_atoms_Å": ["Hf 0.00 0.00 0.00", "O 0.28 1.51 -1.40", "O -0.28 -1.51 1.40", "O -0.28 1.52 1.39", "O 0.28 -1.52 -1.39", "O -1.90 0.01 -0.75", "O 1.90 -0.01 0.75", "O -2.80 -0.01 2.57", "O 2.80 0.01 -2.57", "Ga 1.60 1.56 1.87", "Ga -1.60 -1.56 -1.87", "Ga -1.59 1.56 -1.89", "Ga 1.59 -1.56 1.89"]}, "Bader_charges_and_volumes_in_r²SCAN": "Hf +2.71 e and 9.6 Å³; the perfect host's Ga +1.99 e and 7.7 Å³; the perfect host's O -1.33 e and 12.4 Å³", "elastic_dipole_eV": {"r²SCAN": [12.3, 1.6, 14.4, 0.0, 4.6, 0.0], "HSE06": [12.8, 1.8, 15.6, 0.0, 4.0, 0.0], "PBEsol": [11.5, 1.2, 13.0, 0.0, 4.2, 0.0]}, "relaxation_volume_Å3": {"r²SCAN": 8.8, "HSE06": 9.3, "PBEsol": 8.7}, "relaxation_volume_with_the_Fermi_level_at_the_conduction_band_Å3": {"r²SCAN": -5.6, "HSE06": -5.5, "PBEsol": -5.9}}, "saddle": {"charge": -2, "net_spin_μB": 0, "structure_in_r²SCAN": {"point_group_within_0.1_Å": "m", "in_words": "One Hf lies between the sites, with 4 O at 1.89 to 2.06 Å. One O has 1 Ga at 1.81 Å and 1 Hf at 1.89 Å, and lies 0.59 Å from a site of O, which in the perfect crystal has 3 neighbours at a mean 1.91 Å. A site of Ga, which in the perfect crystal has 6 neighbours at a mean 2.00 Å, is empty, with 6 O at 2.00 to 2.39 Å from its middle. A site of Ga, which in the perfect crystal has 6 neighbours at a mean 2.00 Å, is empty, with 3 O at 2.00 to 2.06 Å and 3 O at 2.25 to 2.39 Å from its middle. The host's other largest moves are O by 0.43 Å and Ga by 0.37 Å.", "nearest_atoms_Å": ["O -0.68 -0.01 1.16", "Hf 0.50 0.00 -0.33", "Ga 0.18 -0.01 2.75", "O 0.26 0.00 -2.25", "O 2.04 1.33 -0.02", "O -1.76 -1.42 -1.17", "O -1.76 1.43 -1.18", "O 2.04 -1.33 0.00", "O -0.41 3.12 0.80", "O -0.41 -3.12 0.83", "O 0.26 -3.18 -1.88", "O 0.26 3.19 -1.91", "Ga 3.34 0.00 0.32"]}, "Bader_charges_and_volumes_in_r²SCAN": "Hf +2.67 e and 11.5 Å³; O -1.28 e and 13.4 Å³", "elastic_dipole_eV": {"r²SCAN": [9.0, 1.4, 27.1, 0.0, -4.2, 0.0], "HSE06": [10.2, 2.4, 28.7, 0.0, -3.9, 0.0], "PBEsol": [7.9, 0.9, 24.7, 0.0, -4.1, 0.0]}, "relaxation_volume_Å3": {"r²SCAN": 10.2, "HSE06": 11.5, "PBEsol": 9.7}, "relaxation_volume_with_the_Fermi_level_at_the_conduction_band_Å3": {"r²SCAN": -4.2, "HSE06": -3.4, "PBEsol": -4.9}}, "hop": {"largest_moves_between_its_ends": "Hf by (0.0, 2.7, 0.0) Å", "barrier_eV": {"r²SCAN": 2.48, "HSE06": 2.57, "PBEsol": 2.5}, "migration_dipole_eV": {"r²SCAN": [-3.3, -0.2, 12.8, 0.0, -8.8, 0.0], "HSE06": [-2.7, 0.7, 13.2, 0.0, -8.0, 0.0], "PBEsol": [-3.6, -0.3, 11.7, 0.0, -8.3, 0.0]}, "migration_volume_Å3": {"r²SCAN": 1.4, "HSE06": 2.1, "PBEsol": 1.0}, "slopes_of_the_barrier": {"meV_per_%_of_biaxial_strain": {"(0 0 1)": {"r²SCAN": 129, "HSE06": 110, "PBEsol": 127}}, "meV_per_%_of_strain_under_uniaxial_stress": {"[1 0 0]": {"r²SCAN": 106, "HSE06": 97, "PBEsol": 103}}}, "classical_rates_with_an_assumed_prefactor_of_1e13_per_s": {"at_400_°C": {"log10_of_hops_per_s": {"r²SCAN": -5.5, "HSE06": -6.2, "PBEsol": -5.7}, "factor_at_1_GPa_of_pressure": {"r²SCAN": 0.86, "HSE06": 0.79, "PBEsol": 0.9}, "range_of_the_methods_in_decades": 0.7}, "at_1000_°C": {"log10_of_hops_per_s": {"r²SCAN": 3.2, "HSE06": 2.8, "PBEsol": 3.1}, "factor_at_1_GPa_of_pressure": {"r²SCAN": 0.92, "HSE06": 0.89, "PBEsol": 0.95}, "range_of_the_methods_in_decades": 0.4}}}, "agreement_of_the_methods": "Each of the defect's volumes and slopes has 3 methods. Of the 7 that aren't close to zero, they agree on every sign, and their range is a median 15% of the largest size.", "series_in_r²SCAN": {"hydrostatic_pressure": {"volume_change_%": [-1.5, 0.0, 1.5], "pressure_GPa": [2.8, 0.0, -2.63], "lowest_form": {"mean_distance_from_Hf_to_its_6_nearest_O_Å": [2.06, 2.065, 2.071], "mean_distance_from_an_empty_site_of_Ga_to_its_neighbours_Å": [1.919, 1.937, 1.956]}, "saddle": {"mean_distance_from_Hf_to_its_4_nearest_O_Å": [1.996, 1.989, 1.983], "mean_distance_from_an_empty_site_of_Ga_to_its_neighbours_less_any_that_has_left_its_site_Å": [2.151, 2.171, 2.192]}, "barrier_eV": [2.493, 2.477, 2.445]}, "biaxial_strain_on_(0 0 1)": {"strain_%": [-2.0, -1.0, 0.0, 1.0, 2.0], "stress_GPa": [-6.97, -3.54, 0.0, 3.55, 7.05], "volume_change_per_unit_strain": 1.37, "lowest_form": {"mean_distance_from_Hf_to_its_6_nearest_O_Å": [2.055, 2.06, 2.065, 2.071, 2.077], "mean_distance_from_an_empty_site_of_Ga_to_its_neighbours_Å": [1.911, 1.923, 1.937, 1.952, 1.968]}, "saddle": {"mean_distance_from_Hf_to_its_4_nearest_O_Å": [2.002, 1.998, 1.989, 1.979, 1.976], "mean_distance_from_an_empty_site_of_Ga_to_its_neighbours_less_any_that_has_left_its_site_Å": [2.133, 2.15, 2.171, 2.194, 2.216]}, "barrier_eV": [2.174, 2.334, 2.477, 2.591, 2.677]}, "uniaxial_stress_along_[1 0 0]": {"strain_%": [-1.0, 0.0, 1.0], "stress_GPa": [-1.54, 0.0, 1.56], "volume_change_per_unit_strain": 0.38, "lowest_form": {"mean_distance_from_Hf_to_its_6_nearest_O_Å": [2.065, 2.065, 2.065], "mean_distance_from_an_empty_site_of_Ga_to_its_neighbours_Å": [1.934, 1.937, 1.941]}, "saddle": {"mean_distance_from_Hf_to_its_4_nearest_O_Å": [1.997, 1.989, 1.983], "mean_distance_from_an_empty_site_of_Ga_to_its_neighbours_less_any_that_has_left_its_site_Å": [2.164, 2.171, 2.177]}, "barrier_eV": [2.365, 2.477, 2.577]}}, "run_times": ["r²SCAN relaxation and search for lower states of the perfect supercell, in the DFT code (170 atoms): 139 s on 8 vCPUs (AMD EPYC).", "r²SCAN relaxation and search for lower states, in the DFT code (169 atoms): 238 s on 8 vCPUs (AMD EPYC).", "r²SCAN relaxations and searches for lower states under strain of the perfect supercell, in the DFT code, 3 runs (170 atoms): 254 to 506 s each on 8 vCPUs (AMD EPYC).", "r²SCAN relaxations and searches for lower states under strain, in the DFT code (169 atoms): 3,045 s on 8 vCPUs (Intel Xeon).", "r²SCAN saddle search and search for lower states, in the DFT code (169 atoms): 2,061 s on 8 vCPUs (Intel Xeon).", "r²SCAN saddle searches and searches for lower states under strain, in the DFT code (169 atoms): 1,828 s on 8 vCPUs (AMD EPYC).", "HSE06 relaxation and search for lower states of the perfect supercell, in the DFT code (170 atoms): 29 s on one H200.", "HSE06 relaxation and search for lower states, in the DFT code (169 atoms): 1,656 s on 16 vCPUs (Intel Xeon).", "HSE06 saddle search and search for lower states, in the DFT code (169 atoms): 2,616 s on 16 vCPUs (Intel Xeon).", "PBEsol relaxation and search for lower states of the perfect supercell, in the DFT code (170 atoms): 99 s on 8 vCPUs (AMD EPYC).", "PBEsol relaxation and search for lower states, in the DFT code (169 atoms): 408 s on 8 vCPUs (Intel Xeon).", "PBEsol saddle search and search for lower states, in the DFT code (169 atoms): 240 s on 8 vCPUs (Intel Xeon)."]}